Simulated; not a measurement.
{"material": "amorphous Hf₆₁Zr₂₁La₁₈ oxide", "nominal_atomic_percent": {"Hf": 20.96, "La": 6.19, "O": 65.64, "Zr": 7.22}, "how_its_cells_were_made": "The learned potential PET-MAD-S 1.6 cooled 6 melts of about 99 atoms (starting temperature 4300 to 4500 K) at 94 to 99 K/ps, with its pressure corrected to DFT's, to 45% of their starting temperature, and then to 300 K in a few ps. VASP, in r²SCAN+rVV10 without spin, then relaxed each glass's atoms and volume at 0 K. Springs kept the hot anions from pairing. So fast a quench leaves more disorder than a real glass has, and the composition may really crystallise or unmix.", "cells": 6, "density": {"method": "The volume that VASP's r²SCAN+rVV10 gave after the learned potential's quench.", "known_error": "It was 4% from the measured density (root mean square) in 45 oxide glasses and dense films.", "g_per_cm3": 7.99}, "thermal_conductivity": {"method": "Calculated by the harmonic theory of Allen and Feldman, in r²SCAN+rVV10 without spin, by our plane-wave PAW DFT code. That relaxed each cell's atoms again at its volume, to 0.003 eV/Å, and found its force constants by perturbation theory, at 500 eV and Γ. They were interpolated to 4×4×4 wavevectors, with the long-ranged forces of the Born charges. A mode's diffusivity sums its couplings to the others by the heat flux, and we gave that sum's delta function a Gaussian's standard deviation of 1.1 meV, which is four spacings of the lower half of the modes. The modes have Bose–Einstein statistics, and the structure is frozen at every temperature. Anharmonicity, the long free paths of sound waves, any electrons' heat and a film's interfaces are left out.", "known_error": "It usually reads low, and it failed its check on films. For about 55 bulk oxide glasses at room temperature, it gave a median 0.8 of the measured value, and 0.65 to 1.1 for eight in ten. About a quarter of those were measured as diffusivities, which we multiplied by our own heat capacities. For 19 oxide and nitride films the median was 0.8 too, but that range was 0.5 to 1.6, and it predicted the changes between one laboratory's films no better than assuming none. In–Zn and In–Ga–Zn oxides read 0.45 to 0.75, and no oxide of Hf or Zr could be checked. Other temperatures are nearly unchecked, and the cold values can be much lower still, as Si₃N₄'s was at 100 K.", "numerical_tests": "In tests on three to fourteen oxide cells each, other k-points, a higher cutoff or HSE06 moved the value at 300 K by under 2%. Twice the atoms moved Al₂O₃'s by 2%, and SiO₂'s by −1 ± 8%. VASP's force constants, with our own sum, agreed within 3% in two cells.", "at_300_k_w_per_m_k": 0.806, "its_standard_error_over_the_cells": 0.004, "by_cell_at_300_k_w_per_m_k": {"1": 0.796, "2": 0.797, "3": 0.822, "4": 0.803, "5": 0.8, "6": 0.817}, "thermal_diffusivity_at_300_k_mm2_per_s": 0.33, "by_temperature_w_per_m_k": {"100 K": 0.406, "150 K": 0.557, "200 K": 0.67, "250 K": 0.749, "300 K": 0.806, "400 K": 0.875, "500 K": 0.913, "600 K": 0.935}}, "minimum_thermal_conductivity": {"method": "Cahill and Pohl's formula, for comparison, with the speeds of sound from Voigt's averages of VASP's r²SCAN+rVV10 elastic constants. For those a learned potential proposed how the ions follow a strain.", "known_error": "For about 75 oxides and nitrides, the value at 300 K was a median 1.0 times the measured one, and 0.7 to 1.6 for eight in ten. Such cells' Young's moduli average about a fifth under the measured ones, so the speeds are probably a tenth low.", "longitudinal_and_transverse_speeds_km_per_s": [4.68, 2.41], "at_300_k_w_per_m_k": 0.86, "at_high_temperature_w_per_m_k": 0.95}, "thermodynamics": {"method": "Our harmonic sums over the same r²SCAN+rVV10 modes of our DFT code, at constant volume.", "known_error": "They weren't checked against measurements. They leave out anharmonicity, expansion, the glass transition and the configurational entropy.", "heat_capacity_j_per_g_k": {"100 K": 0.132, "150 K": 0.196, "200 K": 0.244, "250 K": 0.28, "300 K": 0.306, "400 K": 0.338, "500 K": 0.356, "600 K": 0.367}, "vibrational_entropy_at_300_k_j_per_k_and_mole_of_atoms": 21.2, "zero_point_energy_mev_per_atom": 64.5}, "vibrations": {"method": "Our sums over the same harmonic r²SCAN+rVV10 modes and Allen–Feldman diffusivities of our DFT code, with the cells pooled. A participation ratio is 1 where all atoms share a mode's energy equally.", "known_error": "They weren't checked against measurements. In four cells of various glasses, VASP's wavenumbers agreed within about 5 cm⁻¹ (root mean square). So small a cell describes the lowest band poorly, and overstates a localised mode's participation ratio.", "columns": ["per cent of the modes", "their mean diffusivity in mm²/s", "per cent of the conductivity at 300 K", "their mean participation ratio at Γ", "per cent of the infrared intensity at Γ, by the Born charges of every cell"], "by_wavenumber_per_cm": {"0 to 50": [2.3, 0.723, 6.4, 0.19, 0.3], "50 to 100": [8.7, 0.454, 15.4, 0.24, 1.1], "100 to 150": [10.4, 0.387, 15.3, 0.27, 2.4], "150 to 200": [9.1, 0.326, 11.0, 0.34, 4.4], "200 to 250": [8.3, 0.262, 7.8, 0.36, 7.0], "250 to 300": [7.7, 0.269, 7.0, 0.36, 14.6], "300 to 350": [7.0, 0.296, 6.7, 0.36, 15.3], "350 to 400": [7.1, 0.307, 6.6, 0.34, 14.2], "400 to 450": [7.1, 0.307, 6.1, 0.34, 11.1], "450 to 500": [7.2, 0.3, 5.6, 0.33, 10.0], "500 to 550": [6.6, 0.279, 4.4, 0.3, 6.6], "550 to 600": [5.6, 0.272, 3.3, 0.28, 5.2], "600 to 650": [3.5, 0.252, 1.7, 0.27, 3.1], "650 to 700": [3.2, 0.232, 1.3, 0.26, 1.7], "700 to 750": [3.1, 0.224, 1.1, 0.2, 1.4], "750 to 800": [2.3, 0.113, 0.4, 0.12, 0.9], "800 to 850": [0.7, 0.043, 0.0, 0.05, 0.4], "850 to 900": [0.2, 0.04, 0.0, 0.02, 0.3]}}, "dielectric_response": {"method": "Perturbation theory in r²SCAN+rVV10 by our DFT code, on a shifted 2×2×2 mesh, with the ions' part from the harmonic modes at Γ. One soft mode can dominate that part in a cell, so these are medians over every cell.", "known_error": "These weren't themselves checked against measurements. In 356 oxide cells both constants were a median 2% above those of a method in VASP, whose static constant erred by about 25% against measured oxides. That one was 1.6 to 1.8 times too high for five of nine films with much La or Zr, and only 0.4 to 0.6 of the four highest measured constants, those of Nb₂O₅, SrTa₂O₆, LaLuO₃ and a bismuth borate.", "electronic_dielectric_constant": 4.42, "static_dielectric_constant": 24.2, "mean_born_charges_e": {"Hf": 4.94, "La": 4.29, "O": -2.54, "Zr": 5.07}}, "run_times": ["r²SCAN+rVV10 relaxation, perturbation theory with a field and Allen–Feldman sums in our DFT code, 6 runs (96 to 102 atoms): 676 to 933 s each on 16 vCPUs (AMD EPYC)."]}